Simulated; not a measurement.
{"formula": "Sr(SH)2·2H2O", "space_group": "C2/m", "property": "electric field gradients and quadrupole couplings", "method": {"name": "r²SCAN+rVV10", "program": "dft", "known_error": "In our tests on 74 crystals, 83 quadrupole couplings of various elements lay typically 10% from the measured ones, and within 25% four times in five, though small ones can be far off."}, "notes": ["The gradients are for atoms at rest. Vzz is the tensor's principal value of largest size. A coupling is the size of eQVzz/h, for the isotope's tabulated quadrupole moment Q (Stone, IAEA, INDC(NDS)-0833, 2021). A site's number counts its element's sites in the structure's order.", "Our tests had no ²H. Where water or a CH₃, NH₃ or NH₄ group turns, a measured coupling is an average, and can be far smaller.", "The remaining notes are on the crystal's structure and ground state.", "The gap in r²SCAN+rVV10 is typically 20 to 30% too narrow, by our tests."], "caution": "Some of these results are doubtful; see the notes after them.", "values": {"sites": {"Sr": {"Vzz_1e21_V_per_m2": 3.68, "asymmetry": 0.87, "isotope": "87Sr", "quadrupole_coupling_size_MHz": 27.2, "highest_NQR_line_MHz": 4.23}, "O": {"Vzz_1e21_V_per_m2": -14.5, "asymmetry": 0.74, "Vzz_axis": "at 88° to the line to its nearest atom, an H", "isotope": "17O", "quadrupole_coupling_size_MHz": 8.95, "highest_NQR_line_MHz": 2.47}, "H1": {"Vzz_1e21_V_per_m2": 2.19, "asymmetry": 0.0, "isotope": "2H", "quadrupole_coupling_size_MHz": 0.151, "highest_NQR_line_MHz": 0.114}, "H2": {"Vzz_1e21_V_per_m2": 3.65, "asymmetry": 0.13, "isotope": "2H", "quadrupole_coupling_size_MHz": 0.252, "highest_NQR_line_MHz": 0.197}, "S": {"Vzz_1e21_V_per_m2": 18.1, "asymmetry": 0.03, "isotope": "33S", "quadrupole_coupling_size_MHz": 30.4, "highest_NQR_line_MHz": 15.2}}}, "structure": {"cell": {"a": 11.5, "b": 4.629, "c": 5.824, "beta": 114.69}, "sites": [["Sr", "2a", 0, 0, 0], ["O", "4i", 0.1533, 0, 0.4696], ["H", "4i", 0.5015, 0, 0.3306], ["H", "8j", 0.1601, 0.1659, 0.5786], ["S", "4i", 0.3795, 0, 0.1543]], "relaxed_in": "r²SCAN+rVV10", "starting_structure": "a calculated one from the Alexandria database"}, "ground_state": {"method": "r²SCAN+rVV10", "program": "dft", "energy_above_hull_meV_per_atom": 24, "magnetic_order": "none"}, "notes_on_the_results": {"notes": ["By Löwdin's projections, O's p orbital along the axis of Vzz holds 1.93 electrons, and the two across it 1.56 each on average. These counts move charge from anions to cations, so they compare only between sites with like neighbours, and to about 0.03 electron. In our tests such counts followed large changes of a gradient, but not always those of about 10%.", "Where the asymmetry is near 1, Vzz's sign and axis say little."]}, "run_times": {"this_property": ["r²SCAN+rVV10 single point with electric field gradients (11 atoms, 315 k-points): 4 s on 16 vCPUs (Intel Xeon).", "r²SCAN+rVV10 single point (11 atoms, 315 k-points): 7 s on 16 vCPUs (Intel Xeon).", "Together these used 2.9 vCPU-minutes."]}}